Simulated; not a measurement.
{"formula": "NaAg2GeF8", "space_group": "P2/m", "property": "magnetic ground state among collinear orders", "method": {"name": "r²SCAN+rVV10", "program": "dft", "known_error": "On insulators without a U in our tests, it told rightly whether a magnet has a net moment or is an antiferromagnet in 124 of 135, missed measured ordered moments by 0.4 μB on average, and gave an order to 9 of 22 that really have none. Its competing phases and elements may have used any of our builds. Put on one zero, their energies agreed within 0.13 meV per atom in nine of ten, but about one magnetic run in fifty ended in another state."}, "notes": ["The moments are spins alone, and a site's is that within a sphere whose radius is about 0.4 of its atom's shortest bond.", "A label such as F1 counts that element's sites, in the structure's order.", "Without a U, the gap in r²SCAN+rVV10 of a compound with moments on an open d shell can be several times too narrow."], "caution": "Some of these results are doubtful; see the notes after them.", "values": {"magnetic_order": "antiferromagnetic", "kind_of_order_is_decided_in_this_method": false, "net_moment_μB_per_formula_unit": 0.0, "site_moments_μB": {"Ag": [0.3, -0.3], "F1": [0.14, -0.14]}, "list_of_orders": [{"order": "the ground state's order (spins opposed in all of the Ag–Ag pairs at 3.34 Å, all at 4.85 Å and all at 5.08 Å)", "energy_meV_per_magnetic_atom": -0.9}, {"order": "spins opposed in all of the Ag–Ag pairs at 3.34 Å, all at 4.85 Å and none at 5.08 Å", "energy_meV_per_magnetic_atom": -0.8}, {"order": "spins opposed in all of the Ag–Ag pairs at 3.34 Å, none at 4.85 Å and all at 5.08 Å", "energy_meV_per_magnetic_atom": -0.8}, {"order": "spins opposed in all of the Ag–Ag pairs at 3.34 Å, half at 4.85 Å and half at 5.08 Å", "energy_meV_per_magnetic_atom": -0.8}, {"order": "parallel spins", "energy_meV_per_magnetic_atom": 0}]}, "structure": {"cell": {"a": 4.849, "b": 6.799, "c": 5.084, "beta": 95.42}, "sites": [["Na", "1a", 0, 0, 0], ["Ag", "2l", 0.5, 0.2546, 0.5], ["Ge", "1b", 0, 0.5, 0], ["F", "2m", 0.3741, 0, 0.2651], ["F", "2n", 0.3278, 0.5, 0.214], ["F", "4o", 0.1251, 0.3097, 0.7986]], "relaxed_in": "r²SCAN+rVV10", "starting_structure": "a calculated one from the Alexandria database"}, "ground_state": {"method": "r²SCAN+rVV10", "program": "dft", "energy_above_hull_meV_per_atom": 57}, "notes_on_the_results": {"notes": ["By their coarse meshes of k-points, the list's energies can be several meV off.", "The lowest orders that were compared lie within 1 meV per magnetic atom of each other, so in this method the crystal would order only below about 10 K, if at all, unless other pairs of spins couple more strongly.", "The crystal's relaxation moved far from the starting structure.", "The magnetic order is undecided, since the lowest states are too close to rank with confidence. One of them has a net moment of 1.0 μB per formula unit, and the values are for another. Spins are opposed in all of the Ag–Ag pairs at 3.34 Å and in none at 3.46 Å. The spins form (1 1 −1) layers 1.6 Å apart, two up and two down.", "This is the lowest state found from 20 collinear starts. The list's distances and energies, per Ag, are from rougher runs with fewer k-points, on the structure relaxed from parallel spins. With the full k-points, and relaxed only where that promised a gain, this state lies 0.9 meV per Ag below parallel spins. Relaxing this order promised next to no gain, so its structure is the one to which the parallel start relaxed. The gap depends on the order: in r²SCAN+rVV10 and on the same k-points, another state, with a net moment of 1.0 μB per formula unit, has a gap that is 0.20 eV narrower. The list leaves out further states, from −0.8 up."]}}